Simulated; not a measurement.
{"formula": "Ba2CaF6", "space_group": "Immm", "property": "point defect", "of": {"defect": "Nd on Ca's site"}, "method": {"name": "HSE06 supercell at one k-point, with the atoms held where r²SCAN left them after a search in PBEsol, and corrected for its size, with the 4f electrons of Nd held in the core, as many as Nd³⁺ has", "program": "VASP 6.6.1, with our DFT code for the band gap and the permittivities, and pydefect 0.10.1 for the correction", "known_error": "This sort of defect wasn't checked systematically, but donors' levels deeper than 0.1 eV were 0.3 eV from measured ones on average, and anion vacancies' 0.5 eV; any level at which the 4f shell of Nd gains or loses an electron is missing, and so is any charge that needs one."}, "notes": ["Charges from +1 to −3 were calculated, in a supercell of 72 atoms whose images lie 10.3 Å apart. There, at one mean-value k-point, away from Γ, VASP relaxed 22 defect structures with PBEsol, and then, with r²SCAN, the best at each charge that the defect held. A relaxation stops, often at its first step in the second functional, once it is predicted to gain under 4 meV more in the first or 8 meV in the second, and that gain is counted. One that runs out of steps may have up to 50 meV left. The size correction (after Kumagai and Oba) uses a static permittivity of 7.6 to 11.1 by axis.", "Only the nearest neighbours are listed, so longer bonds may be left out.", "The remaining notes are on the crystal's structure and ground state.", "The gap of a halide in r²SCAN is typically 25 to 35% too narrow, by our tests."], "caution": "Some of these results are doubtful; see the notes after them.", "structure": {"cell": {"a": 4.219, "b": 5.993, "c": 12.493}, "sites": [["Ba", "4i", 0, 0, 0.3368], ["Ca", "2a", 0, 0, 0], ["F", "4h", 0, 0.278, 0.5], ["F", "8l", 0, 0.2347, 0.1536]], "relaxed_in": "r²SCAN", "starting_structure": "a calculated one from the Alexandria database"}, "values": {"host_band_gap_eV": 8.66, "stable_charges": null, "transition_levels": [{"charges": "+1/0", "above_valence_band_eV": 7.85, "below_conduction_band_eV": 0.81}, {"charges": "0/-2", "above_valence_band_eV": null, "below_conduction_band_eV": null}]}, "ground_state": {"method": "r²SCAN", "program": "our DFT code", "energy_above_hull_meV_per_atom": 43, "magnetic_order": "none"}, "notes_on_the_results": {"notes": ["VASP then ran HSE06 on four of the defect's structures and on the perfect cell, with the atoms held. Those are the states that were stable in r²SCAN or might become so, and the hybrid hasn't tested any other charge. The valence-band top is the perfect cell's highest level, moved by r²SCAN's step from its k-point to the true top, and the gap of 8.7 eV is HSE06's by our DFT code.", "The study in r²SCAN has these doubts. At a charge of −2, but for the move of the conduction-band bottom to HSE06's, electrons are bound hardly more deeply than in the perfect crystal, if at all, and may lie on the host. So that charge isn't counted. Whether a charge more negative than −1 is stable isn't known, since that turns on an energy that this method can't give. The hybrid ran only on its structures, so a level beside a charge of −2 isn't settled here either.", "As the Fermi level rises through the gap, the defect's charge seems to go from +1 to 0, then −2. (+1/0) lies 7.85 eV above the valence-band top and 0.81 eV below the conduction-band bottom. (0/−2) isn't settled, and came out 8.53 eV above the valence-band top and 0.12 eV below the conduction-band bottom. It takes more than one electron at once, but there the charge −1 lies 0.03 eV higher, so near that a negative U isn't shown.", "Counting from the valence-band top, the study from r²SCAN's energies, in the same gap, has (+1/0) at 7.68 eV; (0/−1) at 8.36 eV; (−1/−2) at 8.48 eV. Not all of that study's levels are settled.", "At a charge of +1, it has 8 F at 2.39 Å, where Ca had 8 F at 2.38 to 2.49 Å. At a charge of 0, with one unpaired electron and 48% of the atoms' spin on one Nd, it has 8 F at 2.40 to 2.47 Å, where Ca had 8 F at 2.38 to 2.49 Å. At a charge of −2, with one unpaired electron, it has 8 F at 2.48 to 2.52 Å, where Ca had 8 F at 2.38 to 2.49 Å.", "The 4f electrons of Nd are held in the core, so any band edge, level or trapping that they would bring is left out. That near the conduction-band bottom, and at so high a charge, (0/−2) may not lie in the gap at all, given the error of the correction for the cell's size.", "In r²SCAN another spin lay about as low at a charge of −1. The hybrid wasn't run with that spin, so such a charge may be more stable than it seems here.", "HSE06 often makes so wide a gap too narrow, by a few tenths of an eV or, in the widest, by over 2 eV, so levels may lie further from one edge or both than is given, and one just inside the true gap may be missed."]}, "run_times": {"this_property": ["Our DFT code, r²SCAN single point (9 atoms, 64 k-points): 6 s on 4 vCPUs (Intel Xeon).", "Our DFT code, HSE06 single point with band energies (9 atoms, 48 k-points, bands at 5 k-points): 29 s on 16 vCPUs (AMD EPYC).", "Our DFT code, r²SCAN single point with band energies (9 atoms, 135 k-points, bands at 4 k-points): 9 s on 4 vCPUs (Intel Xeon).", "Our DFT code, r²SCAN DFPT Γ-point phonons, permittivity and Born charges with their ground state (9 atoms, 64 k-points, further k-points of its own for the field's response): 17 s on 16 vCPUs (AMD EPYC).", "pydefect, finite-size charge corrections, 28 runs: 2 to 4 s each on 4 vCPUs, summing to 62 s.", "Its runs, timed or not, include those on the perfect crystal, and the semilocal search for the defect's structures."]}}